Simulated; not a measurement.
{"formula": "RbCaCuH4", "space_group": "P2_1/m", "property": "band gap under pressure", "method": {"name": "r²SCAN, from cells of slightly less and more volume with the shape and atoms relaxed, at 0 K", "program": "dft", "known_error": "In our tests of r²SCAN on nine mostly stiff crystals without moments, the gap's dE/d ln V was on average 1.0 eV from the measured one and its dE/dP 7 meV per GPa, though a soft crystal's error per GPa can be many times that."}, "notes": ["The remaining notes are on the crystal's structure and ground state.", "The gap in r²SCAN is typically 20 to 30% too narrow, by our tests."], "caution": "Some of these results are doubtful; see the notes after them.", "structure": {"cell": {"a": 5.227, "b": 5.381, "c": 7.696, "beta": 99.03}, "sites": [["Rb", "2e", 0.245, 0.25, 0.4032], ["Ca", "2e", 0.7172, 0.25, 0.9807], ["Cu", "2e", 0.1906, 0.25, 0.8222], ["H", "2e", 0.1881, 0.25, 0.0323], ["H", "2e", 0.9008, 0.25, 0.7156], ["H", "4f", 0.3681, 0.0136, 0.7874]], "relaxed_in": "r²SCAN", "starting_structure": "a guess, made by putting other elements into another crystal's structure, and relaxing or resizing it with learned potentials"}, "values": {"gap_slope_with_pressure_meV_per_GPa": 25.5, "gap_slope_with_log_volume_eV": -0.58, "least_direct_gap_slope_with_log_volume_eV": -0.78, "hydrostatic_bulk_modulus_GPa": 22.9}, "ground_state": {"method": "r²SCAN", "program": "dft", "energy_above_hull_meV_per_atom": 0, "band_gap_eV": 2.87, "magnetic_order": "none"}, "notes_on_the_results": {"notes": ["With 2% less and more volume (steps of 0.02 in ln V), and the shape and atoms relaxed, the pressure changes by +0.47 and −0.44 GPa, which is a bulk modulus of 22.9 GPa. Each 1% of volume changes a by 0.37%, b by 0.24% and c by 0.27%, and the angles too.", "The r²SCAN gap changes by +11 meV when squeezed and by −12 meV when stretched, so dE/d ln V is −0.58 eV and dE/dP is 25.5 meV per GPa.", "The least direct gap changes by +15 meV when squeezed and by −16 meV when stretched, so its dE/d ln V is −0.78 eV and its dE/dP is 34.1 meV per GPa.", "A slope of under 1 eV in the volume is within the method's error, so even its sign is unsure."]}, "run_times": {"this_property": ["r²SCAN relaxation in a fixed cell, 7 runs (14 atoms, 200 k-points): from 8 s (5 steps) to 27 s (4 steps) on 16 vCPUs, summing to 1.9 min.", "r²SCAN single point with band energies, 3 runs (14 atoms, 48 k-points, bands at 73 k-points): 6 to 10 s each on 16 vCPUs (Intel Xeon), summing to 22 s.", "Together these used 37 vCPU-minutes."]}}